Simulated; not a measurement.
{"formula": "ZrCoB4", "space_group": "Pbam", "property": "relaxed structure and formation energy", "method": {"name": "r²SCAN", "program": "dft", "known_error": "On alloys and other crystals with few anions or none in our tests, it missed measured formation enthalpies by 0.05 eV per atom and volumes by 1.5% on average. Its competing phases and elements may have used any of our builds. Put on one zero, their energies agreed within 0.13 meV per atom in nine of ten, but about one magnetic run in fifty ended in another state."}, "notes": ["A learned potential took the relaxation's first steps, and DFT finished it. No distortion of lower symmetry was looked for, except any that an order of spins or orbitals brings, so the crystal may be unstable against one.", "The hull is built from a list of measured and predicted phases of these elements, in the same method. Most of those were relaxed by a learned potential and then loosely by DFT, which in a few left the potential's cell as it was.", "In our tests the cohesive energies of 22 transition metals missed by 0.4 eV per atom on average, and a compound carries its elements' errors in proportion.", "The states at the Fermi level are averaged over about 0.1 eV.", "A label such as B1 counts that element's sites, in the structure's order.", "The formation energy is relative to ω-Zr (lower in r²SCAN than its usual form), ferromagnetic fcc Co (lower in r²SCAN than its usual form) and α-rhombohedral B.", "Our list of phases has no other structure of this formula, so none was compared.", "r²SCAN puts the magnetic metals Cr, Fe and Co too low in energy beside many of their compounds, so one that has been made can seem unstable, most of all where that element is among its competing phases. In our tests, the formation energies of CoSb, Co₂P, Zr₂Co, HfCo₂, FeGe, FeSi and Cr₃Si lay about 0.1 to 0.2 eV per atom above measured ones, but those of Pt's alloys with Cr or Fe (CrPt₃, FePt, FePt₃ and Fe₃Pt) lay about as far below."], "structure": {"cell": {"a": 5.774, "b": 11.209, "c": 3.229}, "sites": [["Zr", "4g", 0.1284, 0.1512, 0], ["Co", "4g", 0.137, 0.411, 0], ["B", "4h", 0.0233, 0.6929, 0.5], ["B", "4h", 0.1137, 0.5471, 0.5], ["B", "4h", 0.1335, 0.9669, 0.5], ["B", "4h", 0.2118, 0.8131, 0.5]], "relaxed_in": "r²SCAN", "before_relaxation": {"source": "a calculated one from the Open Quantum Materials Database", "space_group": "Pbam", "cell": {"a": 5.781, "b": 11.226, "c": 3.248}, "sites": [["Zr", "4g", 0.1275, 0.151, 0], ["Co", "4g", 0.1361, 0.4107, 0], ["B", "4h", 0.0241, 0.693, 0.5], ["B", "4h", 0.114, 0.5471, 0.5], ["B", "4h", 0.1335, 0.9668, 0.5], ["B", "4h", 0.2125, 0.8131, 0.5]]}}, "values": {"formation_energy_eV_per_atom": -0.641, "energy_above_hull_meV_per_atom": 0, "cohesive_energy_eV_per_atom": 6.5, "band_gap_eV": 0.0, "states_at_fermi_level_per_eV_per_atom": 0.31, "unenhanced_sommerfeld_coefficient_mJ_per_K2_per_mol_of_atoms": 0.73, "density_g_per_cm3": 6.15, "volume_Å3_per_atom": 8.71, "magnetic_order": "none", "dimensions_of_bonding": 3, "is_polar": false, "nearest_neighbours_Å": {"B–B": 1.68, "Co–B": 2.14, "Zr–B": 2.49}, "neighbours": {"Zr": "14 B at 2.49 to 2.62 Å, 4 Co at 2.91 to 3.02 Å and 5 Zr (2 at 3.23, 2 at 3.64 and 1 at 3.70 Å)", "Co": "10 B at 2.14 to 2.23 Å, 1 Co at 2.55 Å and 4 Zr at 2.91 to 3.02 Å", "B1": "3 B (1 at 1.72, 1 at 1.73 and 1 at 1.80 Å), 2 Co at 2.20 Å and 4 Zr (2 at 2.54 and 2 at 2.62 Å)", "B2": "3 B (1 at 1.68, 1 at 1.71 and 1 at 1.72 Å), 4 Co (2 at 2.22 and 2 at 2.23 Å) and 2 Zr at 2.49 Å", "B3": "3 B (2 at 1.71 and 1 at 1.78 Å), 2 Co at 2.18 Å and 4 Zr (2 at 2.58 and 2 at 2.62 Å)", "B4": "3 B (1 at 1.73, 1 at 1.78 and 1 at 1.80 Å), 2 Co at 2.14 Å and 4 Zr (2 at 2.57 and 2 at 2.60 Å)"}, "lowest_mixture_of_other_formulas": [{"formula": "ZrB2", "space_group": "P6/mmm", "share_of_atoms": 0.5, "formation_energy_eV_per_atom": -1.063, "structure_is_from": "the Materials Project"}, {"formula": "CoB", "space_group": "Pnma", "share_of_atoms": 0.333, "formation_energy_eV_per_atom": -0.287, "structure_is_from": "the Materials Project"}, {"formula": "B", "share_of_atoms": 0.167}], "energy_above_that_mixture_meV_per_atom": -14}, "notes_on_the_results": {"notes": ["The relaxed crystal is itself among the listed phases, one from OQMD.", "No lower state came from starting with parallel or opposed spins."]}, "run_times": {"relaxation_and_ground_state": ["The learned potential PET-OMat, first guess at the structure, which DFT may not use (24 atoms): 11 s on 4 vCPUs (AMD EPYC).", "r²SCAN single point (24 atoms, 40 k-points, spin-polarised): 23 s on 4 vCPUs (AMD EPYC).", "r²SCAN single point, 10 runs: from 8 s (24 atoms, 216 k-points, light settings) to 49 s (48 atoms, 108 k-points, spin-polarised, light settings) on 16 vCPUs (AMD EPYC), summing to 3.4 min.", "r²SCAN relaxation (24 atoms, 180 k-points, 6 steps): 13 s on 16 vCPUs (AMD EPYC).", "r²SCAN single point with band energies (24 atoms, 216 k-points, bands at 203 k-points): 19 s on 16 vCPUs (AMD EPYC).", "Together these used 65 vCPU-minutes."]}}